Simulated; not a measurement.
{"material": "amorphous SiO₂/largely crystalline HfO₂ with an oxide layer of 50% Po and 50% Zr", "family": "dipole layers between amorphous silica and largely crystalline hafnia", "design": {"dopant": "Zr", "codopant": "Po", "share": 50}, "added_cations_1e14_per_cm2": {"Po": 3.63, "Zr": 3.63}, "method": "Learned potentials made this structure. NEP89 quenched the two films, and PET-MAD relaxed them, and then, with every mass set to 25 u, melted the middle of the stack at 5000 K, held it at 3200 K for 4.5 ps, cooled it to 1400 K in 9 ps and then to 100 K, and relaxed it. r²SCAN at 500 eV (PAW, Γ point, dipole correction) then relaxed it for up to 12 steps, towards 0.12 eV/Å. Atoms tagged 0 stayed where the potentials put them, and those tagged 2 moved as one body. The undoped stacks' and crystalline oxides' values were calculated beforehand in the DFT code, with the same PAW files. A threshold shift is the vacuum step of a blank, which is the same stack with a layer of HfO₂, less this stack's.", "check_against_measurements": "This method missed its check: for six elements, differences between mean shifts were 0.32 V off, where 0.25 was allowed and predicting no change gives 0.44. That supports a large change's direction, and not its size. The other quantities are unchecked. No measured shift was compared for Po. No measured shift was compared for Zr.", "limits": "There is no silicon channel, gate metal or fixed charge, and the layer was put at the interface by hand. The potentials have no explicit long-range electrostatics. PET-MAD's energies favour large dipoles more than r²SCAN's do, so it probably exaggerates differences between layers. The slab's free faces can set its gap. The melt's height is fixed by an assumed volume for each oxide, which the added thickness mostly repeats.", "note": "This is one small glass. Its step scatters from glass to glass by 0.6 to 1.2 V, depending on the layer, so only the mean of many is a prediction. A state's shares are as the DFT code divides it among the atoms, and another division would give other shares.", "zero_of_the_shifts": "The blank only adds HfO₂ to HfO₂, which should shift nothing, yet its vacuum step lies 0.26 ± 0.05 V from that of the stack with no layer, for an unknown cause. So the zero of these shifts is unsure by about that much, and those from the blank were mostly more negative than the measured ones.", "threshold_shift_of_all_cells_V": {"mean": -0.656, "standard_error": 0.065, "cells": 125, "mean_from_the_stack_with_no_layer": -0.385}, "r2SCAN": {"vacuum_step_hafnia_less_silica_eV": -0.498, "slab_gap_eV": 2.38, "highest_filled_state_shares": {"O": 0.95, "Si": 0.0, "Hf": 0.05, "Po": 0.0, "Zr": 0.0}, "lowest_empty_state_shares": {"O": 0.48, "Si": 0.03, "Hf": 0.0, "Po": 0.49, "Zr": 0.0}, "threshold_shift_V": -1.888, "largest_force_left_eV_per_angstrom": 0.308, "dopants": {"Po": {"effective_coordination_number": 3.56, "oxygen_bond_angstrom": 2.053, "share_of_its_oxygens_on_Si": 0.87, "share_of_its_oxygens_on_Hf": 0.13}, "Zr": {"effective_coordination_number": 5.21, "oxygen_bond_angstrom": 2.082, "share_of_its_oxygens_on_Si": 0.39, "share_of_its_oxygens_on_Hf": 0.78}}, "Si_O_Si_bridges": 36, "oxygens_on_one_Si": 25, "O_O_bonds": 0}, "structure_from_the_learned_potentials": {"cell_angstrom": [10.5, 10.5, 30.0], "elements": "O Si Si Si O O O Si O O O Si Si O Si O Si Si Si O Si O O Si O O O Si Si O O O O O Si O O Si O O Si O O O O Si O O Si O O O O Si O Si O O O Si Si O O Si O O O O O O O O Hf O O Hf O O O O Hf O O Hf Hf O Hf O O O Hf O Hf O O O O O Hf O Hf O O O Hf O O Hf O O Hf Hf O O Hf O O O O Hf Hf O O O O Hf O Hf O O Hf O O O Hf O O O Hf O Hf O O Hf O Po Zr O O O O Po O O Zr O Zr O O O Po O O Zr Po O O O", "tags": "111000111110010001101110010110011100010110000011001010110000011100100001212122111212211222111112212121112212111121222211221111222212112222221121111111111111111111111111", "positions_angstrom": [[0.887, 4.089, 14.508], [4.442, 4.304, 11.715], [6.368, 7.403, 9.444], [1.159, 3.825, 6.275], [6.919, 7.622, 6.291], [6.469, 1.469, 6.512], [10.309, 4.243, 10.286], [9.205, 3.7, 11.384], [3.712, 10.326, 14.842], [7.601, 0.547, 11.51], [9.627, 8.964, 12.468], [8.874, 3.632, 6.601], [10.361, 4.846, 8.776], [7.51, 6.499, 18.558], [3.841, 4.795, 6.079], [1.033, 4.197, 7.862], [7.846, 0.888, 7.19], [8.226, 1.284, 10.208], [4.49, 9.803, 10.365], [4.77, 3.497, 5.68], [5.838, 6.535, 13.045], [9.804, 1.031, 10.177], [1.679, 9.01, 16.053], [8.081, 8.376, 7.175], [1.217, 0.791, 8.512], [9.771, 2.764, 12.595], [1.856, 8.238, 7.693], [7.582, 6.262, 16.932], [0.434, 0.019, 9.677], [8.982, 2.022, 6.894], [10.392, 9.069, 9.145], [5.486, 8.492, 10.225], [7.306, 7.316, 12.846], [0.083, 6.323, 14.929], [2.26, 1.358, 7.409], [3.602, 4.779, 7.678], [3.718, 9.927, 8.903], [9.195, 2.247, 14.044], [2.317, 4.683, 5.487], [8.092, 2.896, 10.503], [4.905, 10.006, 15.95], [7.567, 8.204, 8.734], [1.594, 2.268, 6.261], [10.159, 4.002, 5.649], [4.715, 6.122, 5.758], [6.066, 3.047, 6.563], [7.442, 0.775, 18.484], [5.174, 0.753, 10.62], [0.318, 7.854, 8.168], [0.245, 6.421, 8.942], [1.204, 10.141, 11.024], [8.157, 9.908, 6.634], [1.45, 10.143, 13.548], [4.162, 3.597, 8.621], [7.621, 1.884, 13.911], [10.179, 4.781, 15.656], [7.372, 3.883, 6.039], [3.384, 2.216, 8.222], [7.768, 0.681, 8.775], [3.17, 9.232, 7.526], [5.41, 7.195, 6.767], [4.032, 4.008, 10.168], [8.744, 5.04, 12.205], [0.695, 9.325, 12.339], [5.585, 6.609, 8.282], [2.811, 0.039, 6.633], [3.758, 9.476, 11.779], [9.612, 7.793, 7.048], [8.996, 4.578, 7.923], [4.389, 8.449, 6.835], [5.712, 3.369, 8.135], [5.816, 5.533, 14.294], [4.191, 10.414, 24.084], [3.293, 5.607, 16.658], [5.664, 10.415, 22.7], [0.523, 1.519, 19.339], [2.899, 8.672, 24.457], [8.184, 6.914, 22.505], [1.579, 7.944, 12.417], [4.24, 8.559, 20.187], [2.551, 3.732, 17.058], [8.187, 3.414, 22.506], [9.788, 10.335, 19.117], [4.191, 3.415, 24.087], [6.776, 5.168, 22.991], [4.995, 0.591, 17.146], [0.565, 8.726, 19.006], [5.659, 6.916, 22.697], [0.092, 1.664, 24.508], [0.092, 8.666, 24.51], [5.673, 1.717, 18.708], [5.145, 5.791, 11.779], [8.426, 3.327, 20.315], [6.929, 1.644, 20.833], [1.906, 5.128, 20.88], [2.938, 10.416, 22.499], [5.339, 8.664, 24.513], [10.311, 7.687, 17.478], [9.443, 3.414, 24.088], [4.642, 8.459, 16.394], [1.525, 5.169, 22.985], [7.263, 8.747, 20.814], [4.352, 3.491, 18.38], [5.551, 3.192, 12.18], [1.529, 1.667, 22.984], [0.407, 6.918, 22.695], [7.239, 7.542, 15.974], [6.779, 1.665, 22.992], [1.844, 1.763, 20.914], [9.455, 2.702, 18.514], [2.994, 6.974, 20.353], [1.416, 7.06, 16.575], [5.663, 3.416, 22.7], [9.42, 5.023, 20.372], [1.528, 8.667, 22.983], [0.412, 10.417, 22.694], [0.09, 5.166, 24.51], [5.337, 5.166, 24.513], [8.782, 5.383, 16.415], [3.241, 10.225, 20.446], [9.441, 6.916, 24.087], [8.189, 10.409, 22.507], [9.569, 1.69, 20.802], [1.9, 10.404, 18.99], [6.056, 5.56, 16.946], [8.161, 0.02, 20.347], [2.936, 3.417, 22.503], [9.446, 10.413, 24.086], [8.15, 5.168, 24.461], [8.152, 1.667, 24.462], [3.162, 8.787, 13.512], [2.896, 5.171, 24.456], [0.425, 1.111, 17.157], [6.861, 5.118, 20.797], [6.777, 8.666, 22.99], [2.932, 6.925, 22.501], [0.411, 3.418, 22.695], [2.9, 1.668, 24.456], [4.188, 6.917, 24.085], [5.34, 1.665, 24.513], [3.023, 3.518, 20.351], [1.764, 8.646, 20.89], [8.15, 8.665, 24.463], [5.861, 5.038, 18.985], [9.856, 8.016, 20.327], [5.977, 1.235, 12.574], [1.522, 0.458, 15.504], [8.614, 9.993, 16.596], [9.978, 0.985, 14.727], [1.785, 3.149, 18.812], [2.111, 7.288, 18.565], [1.512, 5.587, 13.307], [0.785, 4.83, 16.889], [4.252, 5.369, 20.091], [4.735, 6.594, 15.65], [6.265, 10.061, 14.965], [9.016, 1.474, 16.991], [4.954, 7.77, 13.658], [6.912, 3.385, 18.797], [3.147, 4.332, 12.688], [8.091, 9.118, 14.943], [9.292, 3.267, 15.389], [4.306, 1.433, 20.108], [8.432, 6.751, 20.427], [8.792, 6.995, 11.503], [2.557, 2.157, 15.937], [2.724, 6.841, 14.515], [7.21, 6.356, 10.351]]}, "structure_after_r2SCAN": {"cell_angstrom": [10.5, 10.5, 30.0], "elements": "O Si Si Si O O O Si O O O Si Si O Si O Si Si Si O Si O O Si O O O Si Si O O O O O Si O O Si O O Si O O O O Si O O Si O O O O Si O Si O O O Si Si O O Si O O O O O O O O Hf O O Hf O O O O Hf O O Hf Hf O Hf O O O Hf O Hf O O O O O Hf O Hf O O O Hf O O Hf O O Hf Hf O O Hf O O O O Hf Hf O O O O Hf O Hf O O Hf O O O Hf O O O Hf O Hf O O Hf O Po Zr O O O O Po O O Zr O Zr O O O Po O O Zr Po O O O", "tags": "111000111110010001101110010110011100010110000011001010110000011100100001212122111212211222111112212121112212111121222211221111222212112222221121111111111111111111111111", "positions_angstrom": [[1.121, 3.915, 14.362], [4.547, 4.265, 11.651], [6.372, 7.395, 9.441], [1.159, 3.825, 6.275], [6.919, 7.622, 6.291], [6.469, 1.469, 6.512], [10.347, 4.219, 10.27], [9.248, 3.642, 11.37], [3.902, 10.258, 14.784], [7.551, 0.518, 11.489], [9.713, 8.871, 12.353], [8.874, 3.632, 6.601], [10.361, 4.846, 8.776], [7.638, 6.375, 18.39], [3.841, 4.795, 6.079], [1.033, 4.197, 7.862], [7.846, 0.888, 7.19], [8.238, 1.243, 10.217], [4.45, 9.757, 10.412], [4.77, 3.497, 5.68], [5.891, 6.506, 12.912], [9.813, 0.948, 10.23], [1.992, 8.746, 15.564], [8.081, 8.376, 7.175], [1.217, 0.791, 8.512], [9.8, 2.663, 12.538], [1.856, 8.238, 7.693], [7.782, 6.078, 16.782], [0.464, -0.004, 9.676], [8.982, 2.022, 6.894], [10.392, 9.069, 9.145], [5.496, 8.476, 10.225], [7.358, 7.292, 12.707], [0.258, 6.156, 14.733], [2.26, 1.358, 7.409], [3.602, 4.779, 7.678], [3.718, 9.927, 8.903], [9.146, 2.202, 13.998], [2.317, 4.683, 5.487], [8.14, 2.864, 10.467], [5.059, 9.863, 15.909], [7.567, 8.204, 8.734], [1.594, 2.268, 6.261], [10.159, 4.002, 5.649], [4.715, 6.122, 5.758], [6.066, 3.047, 6.563], [7.602, 0.388, 18.302], [5.095, 0.723, 10.663], [0.318, 7.854, 8.168], [0.245, 6.421, 8.942], [1.311, 10.054, 10.949], [8.157, 9.908, 6.634], [1.491, 10.175, 13.436], [4.162, 3.597, 8.621], [7.552, 1.991, 13.795], [10.379, 4.648, 15.5], [7.372, 3.883, 6.039], [3.384, 2.216, 8.222], [7.768, 0.681, 8.775], [3.17, 9.232, 7.526], [5.41, 7.195, 6.767], [3.997, 4.006, 10.148], [8.833, 5.015, 12.166], [0.79, 9.258, 12.276], [5.585, 6.609, 8.282], [2.811, 0.039, 6.633], [3.763, 9.359, 11.824], [9.612, 7.793, 7.048], [8.996, 4.578, 7.923], [4.389, 8.449, 6.835], [5.712, 3.369, 8.135], [5.938, 5.415, 14.08], [4.368, 10.162, 23.874], [3.593, 5.436, 16.589], [5.84, 10.163, 22.49], [0.765, 1.344, 19.127], [3.075, 8.419, 24.247], [8.36, 6.661, 22.295], [1.619, 7.864, 12.47], [4.408, 8.347, 20.011], [2.814, 3.578, 16.9], [8.363, 3.162, 22.296], [9.973, 10.213, 18.698], [4.368, 3.162, 23.877], [6.952, 4.915, 22.781], [5.098, 0.385, 17.15], [0.756, 8.55, 18.858], [5.835, 6.663, 22.487], [0.269, 1.412, 24.298], [0.268, 8.413, 24.3], [5.924, 1.476, 18.68], [5.134, 5.811, 11.654], [8.67, 3.065, 20.115], [7.152, 1.347, 20.595], [2.095, 4.89, 20.663], [3.114, 10.163, 22.289], [5.516, 8.411, 24.303], [10.598, 7.587, 17.273], [9.62, 3.162, 23.878], [4.786, 8.299, 16.285], [1.701, 4.916, 22.776], [7.327, 8.492, 20.641], [4.58, 3.239, 18.252], [5.726, 3.196, 11.982], [1.705, 1.414, 22.774], [0.584, 6.665, 22.485], [7.338, 7.28, 15.744], [6.955, 1.412, 22.783], [2.049, 1.528, 20.705], [9.638, 2.42, 18.31], [3.196, 6.746, 20.16], [1.663, 6.866, 16.402], [5.84, 3.163, 22.49], [9.6, 4.841, 20.114], [1.704, 8.415, 22.773], [0.589, 10.164, 22.484], [0.266, 4.914, 24.3], [5.513, 4.914, 24.303], [9.09, 5.327, 16.387], [3.429, 10.01, 20.266], [9.618, 6.663, 23.877], [8.366, 10.156, 22.297], [9.804, 1.409, 20.589], [2.08, 10.175, 18.799], [6.316, 5.268, 16.756], [8.419, -0.368, 20.152], [3.112, 3.165, 22.293], [9.622, 10.16, 23.876], [8.326, 4.915, 24.251], [8.329, 1.415, 24.252], [3.19, 8.6, 13.622], [3.072, 4.918, 24.246], [0.728, 0.892, 16.936], [7.063, 4.934, 20.592], [6.953, 8.413, 22.78], [3.108, 6.672, 22.291], [0.587, 3.165, 22.485], [3.076, 1.415, 24.246], [4.365, 6.664, 23.875], [5.516, 1.412, 24.303], [3.23, 3.3, 20.173], [1.9, 8.383, 20.677], [8.326, 8.412, 24.253], [6.068, 4.8, 18.802], [9.79, 8.15, 20.117], [5.964, 1.267, 12.548], [1.779, 0.384, 15.338], [8.89, 9.458, 16.451], [9.784, 0.869, 14.728], [2.003, 2.948, 18.606], [2.313, 7.114, 18.38], [1.691, 5.381, 13.179], [1.059, 4.707, 16.694], [4.446, 5.157, 19.881], [5.003, 6.424, 15.561], [6.462, 10.0, 14.996], [9.213, 0.905, 16.986], [5.07, 7.72, 13.629], [7.135, 3.143, 18.652], [3.33, 4.152, 12.699], [8.157, 8.912, 14.761], [9.407, 3.324, 15.16], [4.497, 1.21, 20.018], [8.606, 6.546, 20.237], [8.836, 6.919, 11.404], [2.818, 2.068, 15.704], [2.939, 6.546, 14.38], [7.262, 6.325, 10.281]]}, "run_times": ["melt and quench of 2 cells with the learned potential PET-MAD, 64 runs (168 atoms): 2,238 to 5,325 s each on 4 vCPUs (AMD EPYC, Intel Xeon).", "r²SCAN relaxation, 127 runs (168 atoms): 553 to 5,381 s each on 16 vCPUs (AMD EPYC, Intel Xeon).", "HSE06 single point, 4 runs (168 atoms): 785 to 1,457 s each on 16 vCPUs (AMD EPYC, Intel Xeon)."]}